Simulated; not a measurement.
{"formula": "K2TlVTe4", "space_group": "I-42m", "property": "Bader charges", "method": {"name": "r²SCAN+rVV10, with Bader's analysis of the density", "program": "our DFT code", "known_error": "In our tests on over 100 crystals, our DFT code's and VASP's mean charges of an element differed by 0.01 e in the median, and by about 0.3 e at most, in perchlorates, where our DFT code's match a calculation with all the electrons."}, "notes": ["A Bader charge is not an oxidation state: in a salt it's usually smaller, and in an alloy it also counts how the atoms share the space.", "Our own script averages the atoms' charges, and gives any maximum of the density on a bond between two like atoms of a non-metal or metalloid to those atoms.", "The values leave out spin–orbit coupling.", "The remaining notes are on the crystal's structure and ground state.", "Without spin–orbit coupling, a narrow gap in r²SCAN+rVV10 of a compound of Sb, Te, Hg or Tl can be too wide as well as too narrow.", "With spin–orbit coupling a gap in r²SCAN+rVV10 is usually too narrow, so it needn't be nearer the real one than the gap without."], "values": {"mean_charges_e": {"K": 0.8, "Tl": 0.4, "V": 1.18, "Te": -0.8}, "mean_basin_volumes_Å3": {"K": 22.6, "Tl": 33.0, "V": 12.8, "Te": 47.9}}, "structure": {"cell": {"a": 8.345, "c": 8.116}, "sites": [["K", "4c", 0, 0.5, 0], ["Tl", "2a", 0, 0, 0], ["V", "2b", 0, 0, 0.5], ["Te", "8i", 0.1679, 0.1679, 0.3104]], "relaxed_in": "r²SCAN+rVV10", "starting_structure": "a calculated one from the Alexandria database"}, "ground_state": {"method": "r²SCAN+rVV10", "program": "our DFT code", "energy_above_hull_meV_per_atom": 47, "magnetic_order": "none"}, "run_times": {"this_property": ["Our DFT code, r²SCAN+rVV10 single point with Bader charges (8 atoms, 192 k-points): 39 s on 4 vCPUs (Intel Xeon)."]}}